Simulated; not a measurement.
{"formula": "BaGaSnH", "space_group": "P3m1", "property": "point defect", "of": {"defect": "Sn on Ga's site"}, "method": {"name": "HSE06 supercell at one k-point, with the atoms held where r²SCAN left them after a search in PBEsol, and corrected for its size", "program": "VASP 6.6.1, with our DFT code for the band gap and the permittivities, our DFT code for the step to the valence-band top, and pydefect 0.10.1 for the correction", "known_error": "This sort of defect wasn't checked systematically, but donors' levels deeper than 0.1 eV were 0.3 eV from measured ones on average, and anion vacancies' 0.5 eV. Any check of this hybrid's levels against measurement, here or in the notes, used r²SCAN's step from the supercell's highest filled level to the valence-band top. None was repeated with the hybrid's own step, which is used here. That step is calculated in our DFT code, and is taken to be the same in VASP."}, "notes": ["Only the nearest neighbours are listed, so longer bonds may be left out.", "The remaining notes are on the crystal's structure and ground state.", "With spin–orbit coupling a gap in r²SCAN is usually too narrow, so it needn't be nearer the real one than the gap without."], "caution": "Some of these results are doubtful; see the notes after them.", "structure": {"cell": {"a": 4.561, "c": 5.387}, "sites": [["Ba", "1a", 0, 0, 0], ["Ga", "1b", "1/3", "2/3", 0.4172], ["Sn", "1c", "2/3", "1/3", 0.5419], ["H", "1b", "1/3", "2/3", 0.0985]], "relaxed_in": "r²SCAN", "starting_structure": "a calculated one from the Materials Project"}, "values": {"host_band_gap_eV": 0.82, "stable_charges": [1, -1], "further_charges_may_be_stable": true, "transition_levels": [{"charges": "+1/-1", "above_valence_band_eV": 0.72, "below_conduction_band_eV": 0.1}]}, "ground_state": {"method": "r²SCAN", "program": "our DFT code", "energy_above_hull_meV_per_atom": 0, "magnetic_order": "none"}, "notes_on_the_results": {"notes": ["Charges from +1 to −1 were calculated, in a supercell of 48 atoms whose images lie 10.6 Å apart. There, at one mean-value k-point, away from Γ, VASP relaxed eleven defect structures with PBEsol, and then, with r²SCAN, the best at each charge that the defect held. A relaxation stops, often at its first step in the second functional, once it is predicted to gain under 4 meV more in the first or 8 meV in the second, and that gain is counted. One that runs out of steps may have up to 50 meV left. The size correction (after Kumagai and Oba) uses a static permittivity of 16 to 22 by axis. Across a direct gap of only 0.55 eV that permittivity may be too large, and so the correction too small.", "VASP then ran HSE06 on three of the defect's structures and on the perfect cell, with the atoms held. Those are the states that were stable in r²SCAN or might become so, and the hybrid hasn't tested any other charge. The valence-band top is the perfect cell's highest level, moved by HSE06's own step from its k-point to the true top, and the gap of 0.8 eV is HSE06's by our DFT code. These values leave out spin–orbit coupling, which narrows the ground state's gap by 0.13 eV. The step from the perfect cell's highest filled level to the valence-band top is 0.60 eV, by two HSE06 runs in our DFT code on r²SCAN's structures: the perfect supercell at its one k-point, and the crystal's own cell on a k-mesh. Having only one k-point shifts that level, usually downwards through the exact exchange, and counting the step from it cancels that error.", "As the Fermi level rises through the gap, the defect's charge goes from +1 to −1. (+1/−1) lies 0.72 eV above the valence-band top and 0.10 eV below the conduction-band bottom. It takes more than one electron at once, but there the charge 0 lies 0.10 eV higher by a hydrogen-like estimate, so near that a negative U isn't shown.", "Counting from the valence-band top, the study from r²SCAN's energies, in the same gap, has (+1/−1) at 0.74 eV.", "At a charge of +1, it has 1 H at 1.89 Å, where Ga had 1 H at 1.72 Å. At a charge of −1, it has 3 Sn at 2.87 Å, 1 H at 3.18 Å and 3 Ba at 3.42 to 3.46 Å, where Ga had 1 H at 1.72 Å, 3 Sn at 2.72 Å and 3 Ba at 3.46 Å, and one H atom has moved 1.4 Å away from the defect's site.", "The level (+1/−1) lies so near the conduction-band bottom that the charge −1 may not be stable.", "The remaining notes are on the crystal's structure and ground state.", "At its size, the gap in r²SCAN is typically 20 to 40% too narrow, by our tests, and can be under half the real one."]}, "run_times": {"this_property": ["Our DFT code, r²SCAN single point (4 atoms, 5×5×5 k-mesh): 6 s on 4 vCPUs (Intel Xeon).", "Our DFT code, HSE06 single point (4 atoms, 144 k-points): 18 s on 16 vCPUs (Intel Xeon).", "Our DFT code, r²SCAN single point with band energies (4 atoms, 243 k-points, bands at 4 k-points): 8 s on 4 vCPUs (Intel Xeon).", "Our DFT code, r²SCAN DFPT Γ-point phonons, permittivity and Born charges with their ground state (4 atoms, 448 k-points, 1,183-point k-mesh for the density and further k-points of its own for the field's response): 34 s on 16 vCPUs (AMD EPYC).", "pydefect, finite-size charge corrections, 12 runs: 2 to 3 s each on 4 vCPUs, summing to 27 s.", "Our DFT code, HSE06 single point of the perfect supercell for the step to the valence-band top (48 atoms, 1 k-point): 30 s on 16 vCPUs (Intel Xeon).", "Our DFT code, HSE06 single point with band edges for the step to the valence-band top (4 atoms, 245 k-points): 20 s on 16 vCPUs (Intel Xeon).", "Its runs, timed or not, include those on the perfect crystal, and the semilocal search for the defect's structures."]}}